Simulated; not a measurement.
{"formula": "Ba3NiTa2O9", "space_group": "P-3m1", "property": "the electronic and static permittivities, Born charges and optical vibrations at Γ", "method": {"name": "the dielectric response, starting from the crystal as relaxed in r²SCAN0", "program": "our DFT code", "run_in": "r²SCAN, with HSE06's ε∞", "as_run": ["A magnet's response isn't set up here in r²SCAN0, so the crystal was relaxed again in r²SCAN. Its cell is then 1.1% larger, and its gap on the k-mesh is 3.16 eV."], "in_general": "Perturbation theory gives the electronic permittivity and, except in most magnets, the Born charges. Where it can't take the ground state's functional, another stands in. Harmonic vibrations give the ions' part. Against measurements, r²SCAN's electronic permittivity was typically 5% off (HSE06's 2%), at worst 31% high or 66% low, and the top frequency 3%. Across 120 crystals, r²SCAN's static permittivity was typically 4% off below 20, and 21% above. Our DFT code gives the electrons' response and force constants. A repeat uses VASP. Our own scripts take slopes where runs give only forces or Berry phases, impose symmetry and sum rules, find the modes, and apply Gonze and Lee's formulas."}, "notes": ["A magnet's response isn't set up here in r²SCAN0, so the crystal was relaxed again in r²SCAN. Its cell is then 1.1% larger, and its gap on the k-mesh is 3.16 eV."], "caution": "Some of these results are doubtful; see the notes after them.", "values": {"electronic_permittivity": "4.35 (in HSE06, on the structure from r²SCAN)", "static_permittivity": 25.4, "refractive_index": "2.085 (in HSE06, on the structure from r²SCAN)", "birefringence": "0.014 (in HSE06, on the structure from r²SCAN)", "lowest_optical_vibration_at_Γ_in_cm⁻¹": "99 (in r²SCAN)", "highest_vibration_at_Γ_without_the_longitudinal_shift_in_cm⁻¹": "810 (in r²SCAN)", "highest_vibration_at_Γ_with_the_longitudinal_shift_in_cm⁻¹": 810}, "structure": {"cell": {"a": 5.736, "c": 7.057}, "sites": [["Ba", "1a", 0, 0, 0], ["Ba", "2d", "1/3", "2/3", 0.3386], ["Ni", "1b", 0, 0, 0.5], ["Ta", "2d", "1/3", "2/3", 0.8232], ["O", "3e", 0.5, 0, 0], ["O", "6i", 0.1718, 0.8282, 0.6754]], "relaxed_in": "r²SCAN0", "starting_structure": "a measured one from the Crystallography Open Database"}, "notes_on_the_results": {"notes": ["Our DFT code calculated the vibrations at Γ and the Born charges in r²SCAN, from the forces and the Berry phases with atoms moved, for the relaxed crystal, in its magnetic order and averaged over that order's domains. Perturbation theory here doesn't take that functional with spin, so the electronic permittivity is HSE06's, on the same structure. The field's k-mesh was a little too coarse. So the response is corrected by half of the change that PBEsol+U shows from that mesh to a converged one, since HSE06's electronic permittivity changed by about that share in our tests. Uncorrected, its mean is 4.30. In our tests HSE06's electronic permittivity was 5% below the measured one in MnO, and 7 to 25% below PBEsol+U's in four oxides.", "Electronic permittivity ε∞, with the ions held: 4.37 in the plane of a and b and 4.31 along c, with a mean of 4.35. Well below the gap and above the vibrations, the mean gives a refractive index of 2.085, and the birefringence is 0.014, with the lower index for a field along c.", "Born charges in e, as means over directions: Ba1 +2.78 (principal values +2.42, +2.96 and +2.96), Ba2 +2.80, Ni +2.45, Ta +6.75, O1 −2.99 (principal values −5.20, −1.92 and −1.87), O2 −2.56 (principal values −3.93, −1.88 and −1.87).", "Static permittivity, with the ions free and the cell held: 27.1 in the plane of a and b and 22.1 along c, with a mean of 25.4. Of the 21.1 that the ions add to the mean, 6.18 comes from the vibration at 237 cm⁻¹ (kinetic energy 61% O and 38% Ni), 4.59 from that at 222 cm⁻¹ (47% O, 27% Ta and 25% Ni) and 2.89 from that at 283 cm⁻¹ (68% O and 28% Ta). The lowest vibration that adds 0.1 or more is at 99 cm⁻¹ (90% Ba), and adds 0.14. The polar vibrations' mean frequency, weighted by what each adds and taken over inverse squares, is 202 cm⁻¹.", "Optical vibrations at Γ, without the longitudinal shift, run from 99 to 810 cm⁻¹, and number 42. The lowest one's kinetic energy is 90% Ba, and the highest one's 100% O. With the field that a long polar wave brings, the highest frequency in any direction is 810 cm⁻¹.", "For comparison, the crystal was relaxed again and calculated wholly in PBEsol, with a U of 6.2 eV on Ni. Its volume there is 1.2% smaller. That gives a mean electronic permittivity of 4.96 and a static one of 27.7, with the lowest vibration at 95 cm⁻¹."], "on_the_method": {"caveats": ["Our DFT code calculated the vibrations at Γ and the Born charges in r²SCAN, from the forces and the Berry phases with atoms moved, for the relaxed crystal, in its magnetic order and averaged over that order's domains. Perturbation theory here doesn't take that functional with spin, so the electronic permittivity is HSE06's, on the same structure. The field's k-mesh was a little too coarse. So the response is corrected by half of the change that PBEsol+U shows from that mesh to a converged one, since HSE06's electronic permittivity changed by about that share in our tests. Uncorrected, its mean is 4.30. In our tests HSE06's electronic permittivity was 5% below the measured one in MnO, and 7 to 25% below PBEsol+U's in four oxides."]}}, "run_times": {"this_calculation": ["Our DFT code, r²SCAN single point, 2 runs (30 atoms, spin-polarised): 7 s (24 k-points) and 14 s (96 k-points) on 16 vCPUs (AMD EPYC).", "Our DFT code, r²SCAN relaxation (30 atoms, 24 k-points, spin-polarised, 6 steps): 13 s on 16 vCPUs (AMD EPYC).", "Our DFT code, r²SCAN single point with band energies, 2 runs (30 atoms, 96 k-points, spin-polarised): 21 s (bands at 26 k-points) and 36 s (bands at 74 k-points) on 16 vCPUs (AMD EPYC).", "Our DFT code, r²SCAN finite-difference Γ-point phonons with their ground state (30 atoms, 24 k-points, spin-polarised): 23 min on 16 vCPUs (AMD EPYC).", "Our DFT code, r²SCAN single point with Berry-phase polarisation, 28 runs (30 atoms, 48 k-points, spin-polarised): 78 s to 5.9 min each on 16 vCPUs, summing to 67 min.", "Our DFT code, HSE06 single point (30 atoms, 8 k-points, spin-polarised): 22 s on 16 vCPUs (AMD EPYC).", "Our DFT code, HSE06 DFPT permittivity and Born charges with their ground state (30 atoms, 8 k-points, spin-polarised): 19 min on 32 vCPUs (Intel Xeon).", "Our DFT code, PBEsol+U single point (30 atoms, 24 k-points, spin-polarised): 14 s on 4 vCPUs (AMD EPYC).", "Our DFT code, PBEsol+U single point, 2 runs (30 atoms, 96 k-points, spin-polarised): 15 s each on 16 vCPUs (AMD EPYC).", "Our DFT code, PBEsol+U single point with band energies, 6 runs (30 atoms, 96 k-points, spin-polarised): from 18 s (bands at 10 k-points) to 2.0 min (bands at 72 k-points) on 16 vCPUs, summing to 4.2 min.", "Our DFT code, PBEsol+U DFPT permittivity and Born charges with their ground state (30 atoms, 8 k-points, spin-polarised): 82 s on 16 vCPUs (Intel Xeon).", "Our DFT code, PBEsol+U DFPT permittivity and Born charges with their ground state (30 atoms, 24 k-points, 160-point k-mesh for the field's response in a reduced basis, spin-polarised): 5.7 min on 32 vCPUs (Intel Xeon).", "Our DFT code, PBEsol+U relaxation (30 atoms, 24 k-points, spin-polarised, 5 steps): 19 s on 16 vCPUs (AMD EPYC).", "Our DFT code, PBEsol+U DFPT Γ-point phonons, permittivity and Born charges with their ground state (30 atoms, 24 k-points, 160-point k-mesh for the field's response in a reduced basis, spin-polarised): 16 min on 32 vCPUs (AMD EPYC).", "Together these used 48 vCPU-hours."]}}